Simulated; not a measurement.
{"formula": "C13H13NO3S", "space_group": "P-1", "property": "orbital make-up of the electronic states", "method": {"name": "r²SCAN+rVV10, with Löwdin's projections of the states", "program": "our DFT code", "known_error": "In our tests on 61 crystals, our DFT code and VASP agreed within 0.05 eV on a centre and 1 point on a share nine times in ten, but another choice of orbitals often changes a share by 10 to 60% of itself, and typically moves a centre by 0.1 eV, or by 0.3 for an early metal's d and 0.7 for a metal's p."}, "notes": ["Our DFT code projects the states on free atoms' orbitals, made orthogonal by Löwdin's method, and our own script averages over energy, so counts and shares are approximate.", "A shell's centre is the mean energy of the middle 80% of its filled states, over all its element's atoms, and its marks are the means around their 10% and 90% points. Its count includes its share of the bonds, so a formally empty shell has one too.", "Energies are from the valence-band top, and states are counted down to −12 eV. A shell may have gaps between its marks, so its centre is a mean and needn't be a level. Weight in a distant band can pull a mark far out, and the centre too.", "The shares of the highest filled and the lowest empty state are means over any states that are degenerate with them. Those within 0.3 eV can differ, since a flatter band nearby can outweigh that state.", "The rest of the states lies in shells that aren't named, such as most elements' outer s, or in no orbital, as between the atoms.", "The remaining notes are on the crystal's structure and ground state.", "In a crystal of molecules, the gap in r²SCAN+rVV10 was typically 35 to 45% narrower than by G₀W₀ in our tests."], "caution": "Some of these results are doubtful; see the notes after them.", "values": {"filled_shells": {"C 2p": {"electrons_per_atom": 2.9, "centre_eV": -4.68, "lower_mark_eV": -9.3, "upper_mark_eV": -0.8}, "H 1s": {"electrons_per_atom": 0.7, "centre_eV": -5.82, "lower_mark_eV": -9.7, "upper_mark_eV": -3.1}, "O 2p": {"electrons_per_atom": 4.6, "centre_eV": -4.14, "lower_mark_eV": -8.1, "upper_mark_eV": -2.0}, "N 2p": {"electrons_per_atom": 4.0, "centre_eV": -5.36, "lower_mark_eV": -10.4, "upper_mark_eV": -1.5}, "S 3p": {"electrons_per_atom": 1.5, "centre_eV": -7.37, "lower_mark_eV": -9.6, "upper_mark_eV": -4.8}}, "shares_within_0.3_eV_of_the_valence_band_top_percent": {"C 2p": 73, "O 2p": 21, "N 2p": 3, "H 1s": 1, "the rest": 2}, "shares_within_0.3_eV_of_the_conduction_band_bottom_percent": {"C 2p": 87, "H 1s": 1, "S 3p": 1, "O 2p": 1, "the rest": 9}, "shares_of_the_highest_filled_state_percent": {"C 2p": 75, "O 2p": 19, "N 2p": 3, "H 1s": 1, "the rest": 1}, "shares_of_the_lowest_empty_state_percent": {"C 2p": 86, "H 1s": 1, "O 2p": 1, "S 3p": 1, "the rest": 11}}, "structure": {"cell": {"a": 8.103, "b": 8.698, "c": 8.875, "alpha": 101.6, "beta": 99.91, "gamma": 102.48}, "sites": [["C", "2i", 0.0268, 0.2452, 0.398], ["C", "2i", 0.0396, 0.0945, 0.3189], ["C", "2i", 0.0971, 0.0428, 0.7083], ["C", "2i", 0.1218, 0.7416, 0.5474], ["C", "2i", 0.1312, 0.7583, 0.0474], ["C", "2i", 0.1711, 0.6494, 0.134], ["C", "2i", 0.2447, 0.027, 0.6544], ["C", "2i", 0.2588, 0.8784, 0.5729], ["C", "2i", 0.259, 0.8968, 0.0546], ["C", "2i", 0.3373, 0.6764, 0.2243], ["C", "2i", 0.3597, 0.5325, 0.8007], ["C", "2i", 0.4253, 0.9268, 0.1463], ["C", "2i", 0.4653, 0.8164, 0.231], ["H", "2i", 0.001, 0.7377, 0.9779], ["H", "2i", 0.0739, 0.5423, 0.1347], ["H", "2i", 0.0901, 0.1612, 0.7701], ["H", "2i", 0.1317, 0.625, 0.4832], ["H", "2i", 0.1338, 0.3513, 0.4165], ["H", "2i", 0.1566, 0.0841, 0.279], ["H", "2i", 0.2291, 0.9843, -0.0101], ["H", "2i", 0.2702, 0.4656, 0.6889], ["H", "2i", 0.3229, 0.6418, 0.8513], ["H", "2i", 0.3761, 0.871, 0.5324], ["H", "2i", 0.3647, 0.4553, 0.8833], ["H", "2i", 0.4525, 0.6191, 0.4264], ["H", "2i", 0.4768, 0.9643, 0.8474], ["O", "2i", 0.312, 0.3259, 0.0858], ["O", "2i", 0.3757, 0.1676, 0.6766], ["O", "2i", 0.4452, 0.3144, 0.3559], ["N", "2i", 0.3753, 0.5661, 0.3157], ["S", "2i", 0.4319, 0.4034, 0.2352]], "relaxed_in": "r²SCAN+rVV10", "starting_structure": "a measured one from the Crystallography Open Database"}, "ground_state": {"method": "r²SCAN+rVV10", "program": "our DFT code", "energy_above_hull_meV_per_atom": 222, "magnetic_order": "none"}, "notes_on_the_results": {"notes": ["What a shell has below the lowest energy that is counted, as in the 2s bands of N, O and F, is left out, so its count can be short. That limit may run through a band here, so the marks and centres of N 2p may depend on it.", "The remaining notes are on the crystal's structure and ground state.", "Its volume ends 7% smaller than in the measured structure from which it began. The calculation leaves out thermal and zero-point expansion."]}, "run_times": {"this_property": ["Our DFT code, r²SCAN+rVV10 single point with density of states (62 atoms, 36 k-points, 392-point k-mesh for the density of states): 3.5 min on 16 vCPUs (Intel Xeon)."]}}